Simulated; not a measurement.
{"formula": "TiCoGa5", "space_group": "P4/mmm", "property": "electric field gradients and quadrupole couplings", "method": {"name": "r²SCAN", "program": "dft", "known_error": "In our tests on 74 crystals, 83 quadrupole couplings of various elements lay typically 10% from the measured ones, and within 25% four times in five, though small ones can be far off."}, "notes": ["The gradients are for atoms at rest. Vzz is the tensor's principal value of largest size. A coupling is the size of eQVzz/h, for the isotope's tabulated quadrupole moment Q (Stone, IAEA, INDC(NDS)-0833, 2021). A site's number counts its element's sites in the structure's order."], "caution": "Some of these results are doubtful; see the notes after them.", "values": {"sites": {"Ti": {"Vzz_1e21_V_per_m2": -1.89, "asymmetry": 0.0, "isotope": "49Ti", "quadrupole_coupling_size_MHz": 11.3, "highest_NQR_line_MHz": 2.42}, "Co": {"Vzz_1e21_V_per_m2": 0.69, "asymmetry": 0.0, "isotope": "59Co", "quadrupole_coupling_size_MHz": 7.05, "highest_NQR_line_MHz": 1.51}, "Ga1": {"Vzz_1e21_V_per_m2": 3.98, "asymmetry": 0.0, "Vzz_axis": "along c", "isotope": "69Ga", "quadrupole_coupling_size_MHz": 16.5, "highest_NQR_line_MHz": 8.23}, "Ga2": {"Vzz_1e21_V_per_m2": 11.5, "asymmetry": 0.58, "Vzz_axis": "at right angles to c", "isotope": "69Ga", "quadrupole_coupling_size_MHz": 47.6, "highest_NQR_line_MHz": 25.1}}}, "structure": {"cell": {"a": 4.03, "c": 6.429}, "sites": [["Ti", "1a", 0, 0, 0], ["Co", "1b", 0, 0, 0.5], ["Ga", "1c", 0.5, 0.5, 0], ["Ga", "4i", 0, 0.5, 0.2974]], "relaxed_in": "r²SCAN", "starting_structure": "a calculated one from the Materials Project"}, "ground_state": {"method": "r²SCAN", "program": "dft", "energy_above_hull_meV_per_atom": 0, "magnetic_order": "none"}, "notes_on_the_results": {"notes": ["By Löwdin's projections, Ga1's p orbital along the axis of Vzz holds 0.69 electrons, and the two across it 0.79 each on average; Ga2's p orbital along the axis of Vzz holds 0.58 electrons, and the two across it 0.80 each on average. These counts move charge from anions to cations, so they compare only between sites with like neighbours, and to about 0.03 electron. In our tests such counts followed large changes of a gradient, but not always those of about 10%.", "At Ti and Co, a coarser mesh of k-points may change the gradient by up to a quarter, or by 0.04 × 10²¹ V/m² where it is small."]}, "run_times": {"this_property": ["r²SCAN single point with electric field gradients (7 atoms, 3,600 k-points): 15 s on 16 vCPUs (AMD EPYC).", "r²SCAN single point with electric field gradients (7 atoms, 1,694 k-points): 23 s on 4 vCPUs (AMD EPYC).", "r²SCAN single point (7 atoms, 810 k-points): 20 s on 4 vCPUs (AMD EPYC).", "Together these used 6.9 vCPU-minutes."]}}